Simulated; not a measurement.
{"formula": "CaSe", "space_group": "R3m", "property": "effective masses", "method": {"name": "r²SCAN+rVV10 without spin–orbit coupling or phonons, as the bare bands' conductivity masses, averaged over each edge's carriers at 300 K", "program": "The DFT code and BoltzTraP2 26.3.1", "known_error": "In our tests against HSE06 with spin–orbit coupling, r²SCAN's mean masses were 8% off for the electrons of 12 semiconductors and 13% off for the holes of nine, which were mostly too light."}, "notes": ["A carrier's mass is the harmonic mean over directions.", "The distance to the next band is the least at one k-point, among the states within 0.1 eV of the edge.", "Coordinates of k are in the reciprocal axes of the conventional cell.", "The remaining notes are on the crystal's structure and ground state.", "The gap in r²SCAN+rVV10 is typically 20 to 30% too narrow, by our tests."], "caution": "Some of these results are doubtful; see the notes after them.", "structure": {"cell": {"a": 4.1, "c": 21.521}, "sites": [["Ca", "3a", 0, 0, 0], ["Ca", "3a", 0, 0, 0.1693], ["Se", "3a", 0, 0, 0.4161], ["Se", "3a", 0, 0, 0.5863]], "relaxed_in": "r²SCAN+rVV10", "starting_structure": "a calculated one from the Alexandria database"}, "values": {"electron_mass_mₑ": 0.59, "electron_masses_by_direction_mₑ": {"in the ab plane": 0.48, "along c": 1.1}, "electron_density_of_states_mass_mₑ": 1.5, "effective_density_of_conduction_states_at_300_K_per_cm3": 4.4e+19, "conduction_bottom_at": "zone-boundary point k = (0, 0.5, 1)", "distance_to_the_next_conduction_band_eV": 1.53, "hole_mass_mₑ": 0.59, "hole_masses_by_direction_mₑ": {"in the ab plane": 1.8, "along c": 0.25}, "hole_density_of_states_mass_mₑ": 2.1, "effective_density_of_valence_states_at_300_K_per_cm3": 7.5e+19, "valence_top_at": "Γ", "distance_to_the_next_valence_band_eV": 0.0}, "ground_state": {"method": "r²SCAN+rVV10", "program": "dft", "energy_above_hull_meV_per_atom": 110, "magnetic_order": "none"}, "notes_on_the_results": {"notes": ["With spin–orbit coupling the valence top is at the zone-boundary point k = (0, 0, 1.5), so the holes' masses may differ from these.", "The remaining notes are on the crystal's structure and ground state.", "The crystal lies 110 meV per atom above another structure of this formula, a measured one (COD 9008607) in space group Fm-3m."]}, "run_times": {"this_property": ["r²SCAN+rVV10 single point with band energies, 7 runs (4 atoms, 108 k-points): from 6 s (bands at 1 k-point) to 15 s (bands at 320 k-points) on 4 vCPUs (Intel Xeon), summing to 81 s.", "BoltzTraP2, band interpolation and Boltzmann transport (4 atoms, 4 bands, 769 irreducible k-points): 52 s on 4 vCPUs (AMD EPYC).", "Together these used 8.9 vCPU-minutes."]}}